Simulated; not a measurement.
{"formula": "Cr2Ti3Sb(PO4)6", "space_group": "P1", "property": "refractive index and optical absorption", "method": {"name": "r²SCAN+U by independent particles, moved to HSE06's gap, without excitons, local fields, phonons or spin–orbit coupling", "program": "dft", "known_error": "We have no test on magnets, and in our tests on 54 other crystals with direct gaps over 1.2 eV, it missed the refractive index measured below the gap by 3% on average."}, "notes": ["In a magnet one shift for all transitions is crude, and those within an ion's own shell, which colour many such crystals, are missing. If p, d or f levels of Sb form a band edge, spin–orbit coupling mixes them, which can brighten a weak or forbidden transition, though not one that parity forbids.", "HSE06 can hold up moments and open a false gap in a compound that is really a metal, as many with one d electron or a mixed valence are.", "The onsets share the error of HSE06's gap. In our tests on 44 magnetic insulators of 3d metals, HSE06 missed the measured gap, mostly an edge of absorption, by 0.7 eV on average, and was usually too wide.", "Coordinates of k are in the reciprocal axes of the conventional cell.", "The remaining notes are on the crystal's structure and ground state.", "In our tests on oxides, the gap in r²SCAN with a U missed measured ones by 0.5 eV on average, and was about as often too wide as too narrow.", "r²SCAN+U can choose the wrong magnetic order, or give one to a crystal that really has none.", "With a U, an order of the d orbitals can distort a crystal far more than it really does."], "caution": "The crystal's structure or ground state is in some doubt; see the notes after the results.", "values": {"refractive_index_at_long_wavelengths": 1.86, "electronic_permittivity": 3.45, "refractive_index_at_589_nm": 1.92, "refractive_index_at_589_nm_by_polarisation": {"at 58° from c": 1.85, "at 16° from a": 1.87, "at 25° from b": 2.04}, "birefringence_at_long_wavelengths": 0.068, "birefringence_at_589_nm": 0.189, "abbe_number": null, "onset_of_direct_absorption_at_1_per_μm_eV": 1.84, "onset_above_band_gap_eV": 0.0, "onset_of_direct_absorption_at_10_per_μm_eV": 4.61, "direct_absorption_at_589_nm_per_μm": 0, "efficiency_of_an_ideal_solar_cell_0.5_μm_thick_by_direct_absorption_percent": 14.9}, "structure": {"cell": {"a": 8.557, "b": 8.567, "c": 8.599, "alpha": 119.54, "beta": 92.53, "gamma": 116.59}, "sites": [["Cr", "1a", 0, 0, 0], ["Cr", "1a", 0.4804, 0.9609, 0.4875], ["Ti", "1a", 0.1166, 0.2663, 0.847], ["Ti", "1a", 0.3369, 0.6689, 0.6378], ["Ti", "1a", 0.6298, 0.2652, 0.3547], ["Sb", "1a", 0.842, 0.6681, 0.1214], ["P", "1a", 0.0058, 0.7504, 0.5657], ["P", "1a", 0.253, 0.7764, 0.0301], ["P", "1a", 0.4514, 0.497, 0.2413], ["P", "1a", 0.5044, 0.4373, 0.7219], ["P", "1a", 0.7126, 0.1592, 0.9435], ["P", "1a", 0.9499, 0.1873, 0.4413], ["O", "1a", 0.0138, 0.9372, 0.7422], ["O", "1a", 0.1, 0.4161, 0.5151], ["O", "1a", 0.1316, 0.8533, 0.0055], ["O", "1a", 0.1455, 0.5568, 0.9946], ["O", "1a", 0.2009, 0.787, 0.6067], ["O", "1a", 0.2672, 0.3261, 0.0781], ["O", "1a", 0.3525, 0.3333, 0.7838], ["O", "1a", 0.3582, 0.7601, 0.8862], ["O", "1a", 0.4022, 0.9411, 0.2343], ["O", "1a", 0.4159, 0.6582, 0.403], ["O", "1a", 0.4526, 0.5234, 0.6218], ["O", "1a", 0.5092, 0.3827, 0.301], ["O", "1a", 0.5336, 0.2612, 0.5684], ["O", "1a", 0.564, 0.9644, 0.7451], ["O", "1a", 0.6058, 0.6286, 0.1946], ["O", "1a", 0.6616, 0.1613, 0.1132], ["O", "1a", 0.6889, 0.6245, 0.8819], ["O", "1a", 0.7236, 0.3438, 0.9482], ["O", "1a", 0.7551, 0.1537, 0.4155], ["O", "1a", 0.8499, 0.5378, 0.5283], ["O", "1a", 0.8952, 0.1661, 0.9552], ["O", "1a", 0.9533, 0.0413, 0.2469], ["O", "1a", 0.9648, 0.7452, 0.391], ["O", "1a", 0.9759, 0.139, 0.5849]], "relaxed_in": "r²SCAN+U (U = 1 eV on Cr and 1.4 eV on Ti)", "starting_structure": "a calculated one from the Alexandria database"}, "ground_state": {"method": "r²SCAN+U", "program": "dft", "energy_above_hull_meV_per_atom": 91, "magnetic_order": "ferrimagnetic", "kind_of_order_is_decided_in_this_method": false}, "notes_on_the_results": {"notes": ["Every transition is moved up by 0.89 eV, which makes the least direct gap 1.84 eV, as in HSE06. That is also its band gap.", "The transition across r²SCAN+U's least direct gap, at the zone-boundary point k = (0, 0, 0.5), is weak: its Kane energy 2|p|²/m is 0.01 eV, as a mean over polarisations. That is summed over the 3 transitions within about 0.03 eV of the lowest. No transition at that point up to 3.0 eV higher has a mean Kane energy of 1 eV.", "The polarisations' onsets lie close together: their spread, from where one reaches 1 per μm to where all do, is 0.02 eV.", "Up to 9 eV, the mean ε₂, smoothed by 0.1 eV, has 5 peaks, of which the lowest in energy and the most prominent are 0.37 at 2.3 eV, 0.61 at 3.6 eV, 2.3 at 5.1 eV and 2.4 at 5.7 eV.", "The mean index doesn't rise from 656 nm to 486, where it is 1.95 and 1.90, so it has no Abbe number.", "Sunlight (AM1.5G) offers 18.6 mA/cm² above the band gap of 1.84 eV, of which a film 500 nm thick on a mirror, with no reflection at its front, absorbs 10.7. With only the radiative loss of a perfect absorber with that gap, a film's efficiency would be 14.9%.", "The remaining notes are on the crystal's structure and ground state.", "The crystal's relaxation moved far from the starting structure.", "The crystal's relaxation began in space group R3 with 36 atoms in the primitive cell, and didn't keep that symmetry.", "The magnetic order is undecided, since the lowest states are too close to rank with confidence."]}, "run_times": {"this_property": ["HSE06 single point with band energies (36 atoms, 3×3×3 k-mesh, bands at 8 k-points, spin-polarised): 2.1 min on 32 vCPUs (AMD EPYC).", "r²SCAN+U single point with independent-particle optics (36 atoms, 144 k-points, 72-point k-mesh for the optics, 257 bands, k·p interpolation between the k-points, spin-polarised): 3.6 min on 16 vCPUs (AMD EPYC).", "r²SCAN+U single point with independent-particle optics (36 atoms, 144 k-points, 1 k-point for the optics, 71 empty bands, spin-polarised): 7.0 min on 16 vCPUs (AMD EPYC).", "Together these used 4.0 vCPU-hours."]}}